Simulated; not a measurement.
{"material": "amorphous Ga₀.₉Sc₀.₁O₁.₅ on 4H-SiC", "family": "amorphous insulators on GaN and silicon carbide", "design": {"channel": "4H-SiC", "host": "Ga", "guest": "Sc", "share": 0.1, "nitrogen": 0}, "what": "one cell of amorphous Ga₀.₉Sc₀.₁O₁.₅", "formula": "Ga45Sc5O75", "method": "Quenched from the melt with the learned potential PET-MAD, which also gave the vibrations, and relaxed with its cell in r²SCAN (our DFT code). The gap with vibrations is from one snapshot, so its difference from the gap at rest is noisy. A gap is at Γ. It passes over one filled level for every 20 anions, and up to as many empty ones that are spread over fewer than ten atoms. The optical permittivity is from r²SCAN in VASP.", "check_against_measurements": {"summary": "Barriers for holes were compared with 18 photoemission values from three groups, mostly of simple oxides on GaN. A change of insulator within one group's values was 0.63 eV off, against 1.03 eV for predicting no change, but among the metal oxides alone it was hardly better than predicting no change. Barriers for electrons failed the same check (1.6 eV off, no better than no change), and oxynitrides, the interface's own dipole and the other properties are unchecked.", "properties": {"barrier for holes": {"bar": "missed, with an error in a change of 0.63 eV, where 0.5 was allowed and predicting no change gives 1.03", "least_change_taken_as_resolved": "0.65 eV"}}, "failed": {"barrier for electrons": "an error in a change of 1.63 eV, against a bar of 0.50 and 1.60 for predicting no change"}}, "known_limit": "Against 12 measured cases on GaN and SiC, ten of this method's conduction edges were within about 0.8 eV, as often high as low. MgO's was about 3 eV too low, and that of an oxide of Al and Ti 1.5 eV too high. So a change in the barrier for electrons between insulators was no better than predicting none.", "caveats": ["By our own rule, a cell is partly crystallised if its cations' strongest Bragg peak is over half a perfect crystal's. Glassy ones have 0.15 to 0.4 of it, and some lie between.", "The hybrid's gaps of these glasses can miss those of real films by about 2 eV either way. Silica's is 9.9 eV against a measured 8.9 (Afanas'ev and Stesmans, 2000), and MgO's barriers on GaN are 2.3 eV for holes and 0.1 for electrons, against a measured 1.2 and 2.8 (Supardan and colleagues, 2019)."], "quench_ps": 13.8, "partly_crystallised": false, "density_g_cm3": 4.741, "optical_permittivity_zz": 3.367, "gap_ev": {"r2scan": 2.779, "hse06": 3.889, "dielectric_dependent_pbe0": 5.096, "dielectric_dependent_pbe0_with_vibrations": 4.912}, "cations": {"Ga": {"anions_around": 4.4, "median_bond_angstrom": 1.874}, "Sc": {"anions_around": 5.8, "median_bond_angstrom": 2.113}}, "largest_force_left_ev_angstrom": 0.042, "structure_from_learned_potential": {"lattice_angstrom": [[11.756, 0.0, 0.0], [0.0, 11.756, 0.0], [0.0, 0.0, 11.756]], "sites_fractional": [["O", 0.4088, 0.5307, 0.7204], ["O", 0.7838, 0.6624, 0.7165], ["O", 0.2369, 0.0324, 0.3259], ["O", 0.8147, 0.6488, 0.9549], ["Ga", 0.5655, 0.395, 0.3599], ["O", 0.4159, 0.4488, 0.9513], ["Ga", 0.7474, 0.4949, 0.9765], ["O", 0.4001, 0.2063, 0.4004], ["Ga", 0.8359, 0.6778, 0.1067], ["O", 0.0034, 0.6084, 0.4459], ["O", 0.9031, 0.0607, 0.9782], ["O", 0.6267, 0.2484, 0.3343], ["Ga", 0.8767, 0.3396, 0.6108], ["O", 0.0434, 0.7859, 0.277], ["Ga", 0.6076, 0.3517, 0.6201], ["O", 0.525, 0.324, 0.7529], ["Ga", 0.5097, 0.1697, 0.7556], ["Ga", 0.1319, 0.7335, 0.914], ["Ga", 0.503, 0.7724, 0.3006], ["Ga", 0.6657, 0.1689, 0.1924], ["Ga", 0.2898, 0.5303, 0.9997], ["Sc", 0.258, 0.6353, 0.733], ["Ga", 0.9086, 0.3535, 0.1597], ["Ga", 0.9396, 0.881, 0.2142], ["O", 0.6768, 0.7036, 0.1353], ["Ga", 0.5871, 0.9838, 0.8735], ["Ga", 0.0892, 0.3072, 0.3535], ["O", 0.2552, 0.9246, 0.5701], ["Ga", 0.1654, 0.9292, 0.703], ["O", 0.0912, 0.8854, 0.9527], ["O", 0.0419, 0.9487, 0.4448], ["Ga", 0.7755, 0.7425, 0.3665], ["O", 0.6195, 0.2085, 0.5653], ["O", 0.023, 0.2978, 0.6559], ["Sc", 0.4813, 0.3664, 0.0887], ["O", 0.6926, 0.4802, 0.3099], ["Ga", 0.4188, 0.5492, 0.5633], ["Ga", 0.2167, 0.9943, 0.9451], ["O", 0.9167, 0.4979, 0.6456], ["O", 0.1923, 0.5686, 0.2788], ["O", 0.6361, 0.0708, 0.7527], ["O", 0.7831, 0.6368, 0.4767], ["Ga", 0.3191, 0.1663, 0.277], ["Ga", 0.354, 0.7708, 0.055], ["O", 0.6481, 0.8404, 0.9063], ["O", 0.1026, 0.5927, 0.8438], ["O", 0.872, 0.4895, 0.0919], ["O", 0.2453, 0.8093, 0.1678], ["O", 0.9696, 0.7781, 0.5865], ["O", 0.1855, 0.5389, 0.6188], ["O", 0.879, 0.8525, 0.8186], ["Ga", 0.2699, 0.1625, 0.69], ["Ga", 0.625, 0.5701, 0.1997], ["O", 0.415, 0.1259, 0.6376], ["O", 0.5049, 0.6199, 0.2961], ["O", 0.1696, 0.135, 0.5703], ["O", 0.3913, 0.057, 0.1823], ["O", 0.7771, 0.9371, 0.5927], ["O", 0.6489, 0.5177, 0.8479], ["Sc", 0.6389, 0.8769, 0.1038], ["O", 0.9822, 0.0323, 0.2124], ["Ga", 0.1396, 0.6901, 0.1965], ["Ga", 0.356, 0.5461, 0.2761], ["Ga", 0.9511, 0.0534, 0.3677], ["O", 0.8527, 0.1713, 0.6166], ["Ga", 0.1819, 0.0191, 0.4674], ["O", 0.29, 0.6772, 0.9299], ["O", 0.1473, 0.3957, 0.4642], ["Ga", 0.7936, 0.5077, 0.7555], ["O", 0.6273, 0.4682, 0.0787], ["O", 0.8103, 0.2402, 0.2109], ["O", 0.0181, 0.2733, 0.0813], ["O", 0.3408, 0.9116, 0.9805], ["O", 0.5797, 0.0093, 0.0253], ["O", 0.7421, 0.3771, 0.6846], ["O", 0.1793, 0.7884, 0.7611], ["Sc", 0.8672, 0.515, 0.3714], ["O", 0.5697, 0.2218, 0.0858], ["Ga", 0.4947, 0.1331, 0.494], ["Ga", 0.7821, 0.2475, 0.3746], ["Ga", 0.9034, 0.8981, 0.6652], ["Ga", 0.3216, 0.9257, 0.2417], ["O", 0.0147, 0.1848, 0.4237], ["O", 0.1963, 0.262, 0.243], ["O", 0.4491, 0.4127, 0.2521], ["Ga", 0.9348, 0.9164, 0.9485], ["Ga", 0.4522, 0.1124, 0.0427], ["O", 0.4765, 0.8275, 0.1533], ["Ga", 0.1541, 0.3828, 0.6245], ["O", 0.1586, 0.1138, 0.0321], ["O", 0.8273, 0.3642, 0.461], ["Ga", 0.7591, 0.7487, 0.8431], ["O", 0.8689, 0.4447, 0.8807], ["O", 0.0229, 0.9996, 0.6804], ["O", 0.0682, 0.6607, 0.0565], ["Ga", 0.0042, 0.1172, 0.076], ["Ga", 0.8965, 0.6398, 0.5886], ["O", 0.3341, 0.5404, 0.435], ["Ga", 0.6968, 0.9738, 0.3731], ["O", 0.6413, 0.8204, 0.3485], ["O", 0.2561, 0.3114, 0.7157], ["Ga", 0.0406, 0.7791, 0.4401], ["O", 0.8547, 0.6546, 0.2593], ["O", 0.5945, 0.0141, 0.4847], ["Sc", 0.0164, 0.5079, 0.9593], ["O", 0.8033, 0.0949, 0.4019], ["Ga", 0.5031, 0.4648, 0.8242], ["O", 0.3502, 0.2482, 0.0718], ["O", 0.6724, 0.0149, 0.2206], ["O", 0.845, 0.8849, 0.3438], ["Ga", 0.7175, 0.0796, 0.6067], ["O", 0.3824, 0.7028, 0.6044], ["O", 0.1719, 0.427, 0.0173], ["Ga", 0.1913, 0.2753, 0.0778], ["Ga", 0.3162, 0.7954, 0.5027], ["O", 0.1866, 0.7269, 0.4554], ["O", 0.3546, 0.6054, 0.1228], ["O", 0.8669, 0.8398, 0.082], ["Ga", 0.1661, 0.5603, 0.4487], ["O", 0.3878, 0.8493, 0.371], ["O", 0.5366, 0.4421, 0.5131], ["O", 0.2248, 0.045, 0.7929], ["O", 0.453, 0.0973, 0.8812], ["O", 0.9784, 0.4006, 0.2902], ["Ga", 0.0106, 0.1471, 0.6049]]}, "structure_after_r2scan": {"lattice_angstrom": [[11.324, 0.133, 0.333], [0.133, 11.737, 0.366], [0.333, 0.366, 12.044]], "sites_fractional": [["O", 0.4138, 0.5264, 0.7122], ["O", 0.7992, 0.6523, 0.7268], ["O", 0.2062, 0.0447, 0.3027], ["O", 0.8282, 0.6471, 0.9609], ["Ga", 0.5801, 0.3872, 0.3687], ["O", 0.4112, 0.4413, 0.9467], ["Ga", 0.7496, 0.5006, 0.9784], ["O", 0.3762, 0.139, 0.3968], ["Ga", 0.8643, 0.6705, 0.1128], ["O", 0.9968, 0.6257, 0.4469], ["O", 0.9175, 0.0613, 0.9684], ["O", 0.6161, 0.2271, 0.3597], ["Ga", 0.8512, 0.2982, 0.6096], ["O", 0.0535, 0.8068, 0.278], ["Ga", 0.6008, 0.3377, 0.6283], ["O", 0.5177, 0.3133, 0.7626], ["Ga", 0.47, 0.1646, 0.7635], ["Ga", 0.1667, 0.7566, 0.8957], ["Ga", 0.5009, 0.7765, 0.2786], ["Ga", 0.6642, 0.1677, 0.2094], ["Ga", 0.2878, 0.5308, 0.002], ["Sc", 0.2586, 0.6297, 0.7139], ["Ga", 0.9059, 0.3553, 0.17], ["Ga", 0.929, 0.8835, 0.2164], ["O", 0.6955, 0.7091, 0.1441], ["Ga", 0.5502, 0.9475, 0.8774], ["Ga", 0.0838, 0.3215, 0.3632], ["O", 0.2839, 0.9373, 0.555], ["Ga", 0.1914, 0.9431, 0.69], ["O", 0.1208, 0.8948, 0.9461], ["O", 0.0497, 0.9635, 0.454], ["Ga", 0.7649, 0.7257, 0.3695], ["O", 0.6217, 0.1975, 0.5756], ["O", 0.0005, 0.2702, 0.6478], ["Sc", 0.4734, 0.3865, 0.1034], ["O", 0.6994, 0.4809, 0.3115], ["Ga", 0.4261, 0.5427, 0.5545], ["Ga", 0.2632, 0.0416, 0.9194], ["O", 0.9315, 0.4881, 0.642], ["O", 0.1948, 0.5863, 0.2875], ["O", 0.5749, 0.0424, 0.7527], ["O", 0.771, 0.6265, 0.4909], ["Ga", 0.3196, 0.1713, 0.2512], ["Ga", 0.3725, 0.7997, 0.0387], ["O", 0.6517, 0.8258, 0.9136], ["O", 0.1314, 0.6111, 0.8573], ["O", 0.8703, 0.4876, 0.0923], ["O", 0.2514, 0.8146, 0.1485], ["O", 0.9669, 0.7809, 0.5877], ["O", 0.1636, 0.5576, 0.6164], ["O", 0.9096, 0.8375, 0.8324], ["Ga", 0.2449, 0.2016, 0.6659], ["Ga", 0.6322, 0.5739, 0.201], ["O", 0.4017, 0.1687, 0.6254], ["O", 0.4945, 0.6224, 0.2824], ["O", 0.1686, 0.1473, 0.5479], ["O", 0.3897, 0.0467, 0.168], ["O", 0.7591, 0.9113, 0.6634], ["O", 0.653, 0.5047, 0.8518], ["Sc", 0.6642, 0.8811, 0.0855], ["O", 0.9784, 0.0326, 0.2024], ["Ga", 0.1321, 0.6979, 0.1965], ["Ga", 0.355, 0.5287, 0.287], ["Ga", 0.9774, 0.0575, 0.3528], ["O", 0.8378, 0.1357, 0.6054], ["Ga", 0.2376, 0.0492, 0.4513], ["O", 0.3049, 0.6883, 0.9612], ["O", 0.1117, 0.4142, 0.4716], ["Ga", 0.8034, 0.4918, 0.7575], ["O", 0.625, 0.4805, 0.0845], ["O", 0.8014, 0.2475, 0.2284], ["O", 0.0157, 0.2671, 0.093], ["O", 0.3835, 0.9155, 0.926], ["O", 0.5881, 0.018, 0.003], ["O", 0.7372, 0.3703, 0.6911], ["O", 0.2179, 0.7989, 0.7478], ["Sc", 0.8696, 0.5108, 0.387], ["O", 0.5727, 0.229, 0.1028], ["Ga", 0.5047, 0.1404, 0.4868], ["Ga", 0.7932, 0.2259, 0.3896], ["Ga", 0.9135, 0.8916, 0.6798], ["Ga", 0.2931, 0.9314, 0.2336], ["O", 0.9906, 0.1968, 0.4142], ["O", 0.1914, 0.278, 0.254], ["O", 0.4566, 0.3935, 0.2781], ["Ga", 0.9567, 0.9159, 0.9487], ["Ga", 0.4701, 0.1256, 0.0464], ["O", 0.495, 0.8233, 0.1284], ["Ga", 0.0895, 0.4097, 0.6304], ["O", 0.1747, 0.1232, 0.0244], ["O", 0.8073, 0.351, 0.4682], ["Ga", 0.7752, 0.745, 0.8443], ["O", 0.8811, 0.4451, 0.8844], ["O", 0.0343, 0.9934, 0.68], ["O", 0.0392, 0.6617, 0.0799], ["Ga", 0.0128, 0.1154, 0.064], ["Ga", 0.8971, 0.6402, 0.5874], ["O", 0.3283, 0.5243, 0.4425], ["Ga", 0.6955, 0.9612, 0.3701], ["O", 0.626, 0.8105, 0.3576], ["O", 0.21, 0.3398, 0.709], ["Ga", 0.0388, 0.8011, 0.4413], ["O", 0.8616, 0.6461, 0.2686], ["O", 0.5999, 0.0066, 0.4932], ["Sc", 0.0117, 0.525, 0.9619], ["O", 0.8122, 0.0722, 0.3899], ["Ga", 0.5041, 0.4568, 0.8217], ["O", 0.3479, 0.256, 0.1056], ["O", 0.6706, 0.0097, 0.2195], ["O", 0.8405, 0.8658, 0.3523], ["Ga", 0.6933, 0.0475, 0.6203], ["O", 0.3938, 0.6961, 0.5802], ["O", 0.1598, 0.4346, 0.0191], ["Ga", 0.1839, 0.2883, 0.0892], ["Ga", 0.3242, 0.8011, 0.4899], ["O", 0.1877, 0.7394, 0.4578], ["O", 0.3599, 0.5244, 0.133], ["O", 0.8697, 0.8465, 0.084], ["Ga", 0.1613, 0.5753, 0.4523], ["O", 0.3789, 0.8563, 0.3471], ["O", 0.5416, 0.431, 0.5158], ["O", 0.2356, 0.065, 0.769], ["O", 0.399, 0.1407, 0.9067], ["O", 0.9736, 0.4099, 0.2882], ["Ga", 0.0057, 0.1254, 0.5842]]}, "run_times": ["r²SCAN and HSE06 on the channel's crystal in our DFT code (8 atoms): 8 s on 16 vCPUs (Intel Xeon).", "melt, quench and vibrations of the glass with PET-MAD, 6 runs (125 atoms): 2,678 to 3,683 s each on 4 vCPUs (AMD EPYC).", "r²SCAN relaxation of the glass in our DFT code, 6 runs (125 atoms): 161 to 437 s each on 16 vCPUs (AMD EPYC, Intel Xeon).", "levels of the glass in our DFT code, once with HSE06 and twice with dielectric-dependent PBE0, 6 runs (125 atoms): 468 to 979 s each on 16 vCPUs (AMD EPYC, Intel Xeon).", "melt and quench of the insulator on the channel with PET-MAD, 10 runs (295 atoms): 1,251 to 1,801 s each on 16 vCPUs (AMD EPYC, Intel Xeon).", "r²SCAN relaxation of the stack in our DFT code, 10 runs (391 atoms): 218 to 850 s each on 16 vCPUs (Intel Xeon)."]}